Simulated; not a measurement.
{"formula": "BaIrIn2", "space_group": "Cmcm", "property": "electron–phonon coupling and superconductivity", "method": {"name": "Harmonic phonons and their coupling to the electrons by linear response in PBEsol, with spin–orbit coupling, and then the isotropic Eliashberg equations, with an assumed μ* of 0.13, the conventional value (arXiv:cond-mat/9604124), which we take at the phonons' root mean square energy", "program": "dft", "known_error": "In our tests on 11 heavy superconductors it gave 0.4 to 3.4 times the measured transition temperatures, and typically 0.8 times."}, "notes": ["The mesh of phonons stands for a supercell 11 Å wide. The electrons' smearing of 0.4 eV, with which the phonons were calculated, can hide a weak charge-density wave. For the sums over the Fermi surface, the phonons and their coupling were interpolated onto a much denser mesh.", "With an eighth of the points on the mesh for the Fermi surface, λ comes out within 1%, and the transition within 0.1 K. The full mesh's density of states is within 3% of the converged one. The phonons' own mesh wasn't refined. At q = (0, 0, 0.5), q = (0, 1, 0), q = (0.5, 0.5, 0) and q = (0.5, 0.5, 0.5) in the reciprocal axes of the cell that is given, where a distortion would double the primitive cell, the phonons are merely interpolated, so an instability there could be missed.", "Our own script gets the gap at 0 K, which is Δ and not 2Δ, from the isotropic transition by Mitrović's fit, the coherence length from that gap, and the penetration depth from λ and the plasma energy, as means over directions for a crystal without defects.", "It's in PBEsol since we don't run r²SCAN's linear response with spin–orbit coupling."], "caution": "Some of these results are doubtful; see the notes after them.", "structure": {"cell": {"a": 4.476, "b": 11.678, "c": 8.054}, "sites": [["Ba", "4c", 0, 0.0513, 0.25], ["Ir", "4c", 0, 0.7816, 0.25], ["In", "8f", 0, 0.3327, 0.0559]], "relaxed_in": "r²SCAN", "starting_structure": "a measured one from the Crystallography Open Database"}, "values": {"electron_phonon_coupling_lambda": 0.43, "lambda_by_the_element_that_moves": {"Ba": 0.12, "Ir": 0.13, "In": 0.19}, "three_lowest_branches_share_of_lambda_percent": 31, "most_strongly_coupled_share_of_the_zone_that_gives_half_of_lambda_percent": 45, "superconducting_temperature_K": 0.27, "superconducting_temperature_at_other_mu_star_K": {"0.10": 0.57, "0.16": 0.1}, "superconducting_temperature_anisotropic_K": 0.31, "superconducting_temperature_by_mcmillans_formula_K": 0.32, "superconducting_temperature_by_allen_and_dynes_formula_K": 0.32, "superconducting_gap_meV": 0.041, "london_penetration_depth_nm": 75, "coherence_length_nm": 1600, "sommerfeld_coefficient_with_phonon_enhancement_mJ_per_K2_per_mol_of_formula_units": 6.5, "states_of_both_spins_at_fermi_level_per_eV_per_atom": 0.48, "plasma_energy_eV": 3.2, "root_mean_square_fermi_speed_1e6_m_per_s": 0.45, "coupling_weighted_logarithmic_mean_phonon_energy_meV": 8.8, "coupling_weighted_root_mean_square_phonon_energy_meV": 11, "lambda_times_mean_square_phonon_energy_meV2": 49, "phonon_energy_below_which_half_of_lambda_lies_meV": 8.9, "highest_phonon_energy_meV": 20}, "ground_state": {"method": "r²SCAN", "program": "dft", "energy_above_hull_meV_per_atom": 0, "magnetic_order": "none"}, "notes_on_the_results": {"notes": ["The values aren't for the structure given, but for the one to which it relaxes again in PBEsol without spin–orbit coupling, where its volume is 4.8% smaller and its cell's proportions change by 4%.", "The anisotropic transition temperature is from equations that let the gap vary over the Fermi surface, and follow the density of states away from the Fermi level. At a quarter of that temperature, the middle 90% of the states at the Fermi level have gaps of 0.031 to 0.062 meV, a spread of 69% of their mean. With a transition under 1 K, that spread is unsure, and isn't among the values."]}, "run_times": {"this_property": ["PBEsol single point, 2 runs (8 atoms): 6 s (48 k-points) and 15 s (480 k-points) on 4 vCPUs.", "PBEsol relaxation (8 atoms, 240 k-points, 6 steps): 24 s on 4 vCPUs (AMD EPYC).", "PBEsol+SOC DFPT electron–phonon coupling with its ground state, Boltzmann resistivity and Eliashberg equations (8 atoms, 162 k-points, 6-point q-mesh, 3,072-point fine k- and q-mesh): 4.4 h on 60 vCPUs (Intel Xeon).", "Together these used 263 vCPU-hours."]}}